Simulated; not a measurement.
{"formula": "Cs2Na2ZrTe4", "space_group": "C222", "property": "Bader charges", "method": {"name": "r²SCAN+rVV10, with Bader's analysis of the density", "program": "our DFT code", "known_error": "In our tests on over 100 crystals, our DFT code's and VASP's mean charges of an element differed by 0.01 e in the median, and by about 0.3 e at most, in perchlorates, where our DFT code's match a calculation with all the electrons."}, "notes": ["A Bader charge is not an oxidation state: in a salt it's usually smaller, and in an alloy it also counts how the atoms share the space.", "Our own script averages the atoms' charges, and gives any maximum of the density on a bond between two like atoms of a non-metal or metalloid to those atoms.", "The values leave out spin–orbit coupling.", "The remaining notes are on the crystal's structure and ground state.", "The gap in r²SCAN+rVV10 is typically 20 to 30% too narrow, by our tests."], "values": {"mean_charges_e": {"Cs": 0.81, "Na": 0.82, "Zr": 1.68, "Te": -1.23}, "mean_basin_volumes_Å3": {"Cs": 44.5, "Na": 10.5, "Zr": 18.0, "Te": 62.1}}, "structure": {"cell": {"a": 7.18, "b": 15.061, "c": 7.098}, "sites": [["Cs", "4k", 0.25, 0.25, 0.2661], ["Na", "2a", 0, 0, 0], ["Na", "2c", 0.5, 0, 0.5], ["Zr", "2b", 0, 0.5, 0], ["Te", "8l", 0.2187, 0.3901, 0.7816]], "relaxed_in": "r²SCAN+rVV10", "starting_structure": "a calculated one, made by putting other elements into a structure from the Materials Project or the Crystallography Open Database and relaxing it with the learned potential PET-OMat"}, "ground_state": {"method": "r²SCAN+rVV10", "program": "our DFT code", "energy_above_hull_meV_per_atom": 32, "magnetic_order": "none"}, "run_times": {"this_property": ["Our DFT code, r²SCAN+rVV10 single point with Bader charges (9 atoms, 120 k-points): 38 s on 4 vCPUs (Intel Xeon)."]}}